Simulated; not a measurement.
{"material": "amorphous SiO₂/largely crystalline HfO₂ with an oxide layer of 75% Li and 25% Al", "family": "dipole layers between amorphous silica and largely crystalline hafnia", "design": {"dopant": "Al", "codopant": "Li", "share": 75}, "added_cations_1e14_per_cm2": {"Al": 1.81, "Li": 5.44}, "method": "Learned potentials made this structure. NEP89 quenched the two films, and PET-MAD relaxed them, and then, with every mass set to 25 u, melted the middle of the stack at 5000 K, held it at 3200 K for 4.5 ps, cooled it to 1400 K in 9 ps and then to 100 K, and relaxed it. r²SCAN at 500 eV (PAW, Γ point, dipole correction) then relaxed it for up to 12 steps, towards 0.12 eV/Å. Atoms tagged 0 stayed where the potentials put them, and those tagged 2 moved as one body. The undoped stacks' and crystalline oxides' values were calculated beforehand in the DFT code, with the same PAW files. A threshold shift is the vacuum step of a blank, which is the same stack with a layer of HfO₂, less this stack's.", "check_against_measurements": "This method missed its check: for six elements, differences between mean shifts were 0.32 V off, where 0.25 was allowed and predicting no change gives 0.44. That supports a large change's direction, and not its size. The other quantities are unchecked. Measured with Al alone, in other stacks: +40 mV for each 10¹⁴/cm² (Suarez-Segovia et al., IEEE Electron Device Letters), and +0.12 V for 0.56 nm of its oxide (Zheng et al., IEEE Transactions on Electron Devices, 2022). No measured shift was compared for Li.", "limits": "There is no silicon channel, gate metal or fixed charge, and the layer was put at the interface by hand. The potentials have no explicit long-range electrostatics. PET-MAD's energies favour large dipoles more than r²SCAN's do, so it probably exaggerates differences between layers. The slab's free faces can set its gap. The melt's height is fixed by an assumed volume for each oxide, which the added thickness mostly repeats.", "note": "This is one small glass. Its step scatters from glass to glass by 0.6 to 1.2 V, depending on the layer, so only the mean of many is a prediction. A state's shares are as the DFT code divides it among the atoms, and another division would give other shares.", "zero_of_the_shifts": "The blank only adds HfO₂ to HfO₂, which should shift nothing, yet its vacuum step lies 0.26 ± 0.05 V from that of the stack with no layer, for an unknown cause. So the zero of these shifts is unsure by about that much, and those from the blank were mostly more negative than the measured ones.", "threshold_shift_of_all_cells_V": {"mean": -0.633, "standard_error": 0.081, "cells": 126, "mean_from_the_stack_with_no_layer": -0.372}, "r2SCAN": {"vacuum_step_hafnia_less_silica_eV": -0.438, "slab_gap_eV": 4.379, "highest_filled_state_shares": {"O": 0.95, "Si": 0.01, "Hf": 0.03, "Al": 0.01, "Li": 0.0}, "lowest_empty_state_shares": {"O": 0.39, "Si": 0.0, "Hf": 0.61, "Al": 0.0, "Li": 0.0}, "threshold_shift_V": -1.185, "largest_force_left_eV_per_angstrom": 0.066, "dopants": {"Al": {"effective_coordination_number": 3.94, "oxygen_bond_angstrom": 1.755, "share_of_its_oxygens_on_Si": 0.62, "share_of_its_oxygens_on_Hf": 0.38}, "Li": {"effective_coordination_number": 3.13, "oxygen_bond_angstrom": 1.952, "share_of_its_oxygens_on_Si": 0.67, "share_of_its_oxygens_on_Hf": 0.61}}, "Si_O_Si_bridges": 41, "oxygens_on_one_Si": 13, "O_O_bonds": 0}, "structure_from_the_learned_potentials": {"cell_angstrom": [10.5, 10.5, 28.0], "elements": "O Si O Si O O O Si Si Si Si O O O O O O O Si O O O O O O O O Si Si O O O Si Si Si Si O O O O O Si O Si Si O O Si O O O Si Si Si O O Si O O O O O O O O O O Si Si O O Si O O O O Hf O Hf O Hf O O O O O O O Hf O O O O Hf O Hf Hf Hf Hf Hf O O O O O O O O Hf Hf O O O O O O O O Hf Hf O O Hf O Hf O O Hf O Hf O Hf O O Hf O Hf O Hf Hf O Hf O O Al Li O O O Al O O O Li Li Li Li Li", "tags": "11100011011101111000110011011101001011001111000111100000000100000100000112211211111112122112122122112222121111211122211212222222211211212212112211111111111111", "positions_angstrom": [[10.011, 3.581, 11.29], [3.745, 0.865, 12.564], [6.112, 2.826, 9.449], [8.991, 2.382, 6.557], [5.299, 9.043, 7.456], [9.316, 6.219, 5.471], [10.412, 9.701, 18.806], [9.36, 2.074, 11.582], [4.609, 7.704, 8.039], [2.246, 5.86, 12.456], [6.016, 9.618, 13.531], [1.745, 10.0, 10.088], [9.418, 9.768, 7.818], [0.25, 10.182, 14.845], [7.093, 5.273, 9.847], [2.829, 6.492, 11.011], [4.542, 4.978, 9.869], [3.86, 3.095, 8.344], [1.38, 1.75, 6.916], [6.755, 5.609, 5.463], [4.607, 2.033, 13.246], [4.677, 7.66, 9.636], [10.026, 8.776, 5.47], [5.055, 3.831, 6.204], [6.94, 0.413, 13.324], [8.218, 1.694, 10.456], [8.08, 2.36, 7.911], [4.402, 6.527, 10.756], [9.75, 5.262, 11.622], [0.903, 9.161, 12.473], [10.437, 7.407, 7.668], [6.791, 8.32, 13.055], [5.292, 5.45, 6.137], [2.692, 6.386, 6.488], [2.618, 0.759, 9.63], [8.342, 5.941, 9.097], [6.23, 3.725, 11.86], [9.683, 5.621, 9.962], [0.071, 2.704, 6.829], [8.96, 0.892, 5.852], [1.981, 4.09, 9.864], [1.46, 9.803, 13.872], [0.594, 5.884, 12.254], [0.473, 9.828, 11.061], [9.948, 10.167, 6.32], [8.339, 5.241, 7.656], [8.464, 3.611, 5.638], [7.272, 1.735, 9.154], [10.433, 0.855, 11.367], [2.401, 0.59, 13.461], [4.619, 9.981, 12.632], [4.161, 2.634, 6.822], [5.199, 0.071, 7.971], [8.218, 5.172, 6.037], [0.951, 0.298, 6.318], [2.693, 2.35, 6.15], [10.4, 7.28, 6.038], [2.547, 5.174, 7.581], [3.906, 0.121, 8.949], [10.05, 8.824, 10.172], [8.208, 7.57, 8.937], [5.4, 6.366, 7.504], [3.919, 6.022, 5.454], [6.625, 0.3, 8.678], [1.715, 1.569, 8.479], [3.138, 1.435, 11.065], [4.995, 1.237, 6.845], [9.597, 8.398, 8.668], [3.162, 4.442, 8.909], [3.12, 7.67, 7.382], [1.366, 6.71, 5.636], [6.041, 4.17, 10.355], [7.954, 2.679, 18.45], [1.652, 9.71, 22.542], [1.653, 6.212, 22.546], [5.07, 4.395, 16.764], [3.948, 4.432, 18.432], [1.65, 2.71, 22.543], [6.465, 9.901, 17.013], [6.792, 3.038, 15.079], [3.858, 1.176, 18.369], [2.618, 5.946, 18.514], [5.267, 2.777, 18.907], [3.027, 6.876, 13.433], [5.623, 9.581, 15.146], [4.057, 4.462, 20.533], [5.231, 6.212, 18.845], [9.306, 4.468, 20.532], [2.803, 7.961, 22.118], [4.407, 7.304, 16.392], [7.245, 7.873, 17.163], [9.31, 7.96, 20.533], [1.968, 6.141, 15.688], [2.799, 0.961, 22.115], [6.578, 0.963, 20.729], [6.73, 2.357, 13.305], [0.217, 9.71, 21.013], [5.468, 6.212, 21.017], [3.883, 7.737, 18.36], [8.964, 8.156, 18.406], [9.303, 0.967, 20.53], [1.332, 4.462, 20.728], [9.343, 9.714, 22.481], [9.341, 2.715, 22.482], [0.182, 4.525, 17.103], [9.345, 6.212, 22.488], [2.093, 8.266, 17.745], [8.76, 2.225, 13.039], [0.958, 9.776, 16.809], [9.244, 4.332, 18.413], [6.582, 4.464, 20.727], [2.661, 0.297, 17.08], [2.767, 2.842, 18.186], [7.632, 4.876, 17.262], [4.053, 0.962, 20.532], [6.904, 6.212, 22.546], [4.094, 9.713, 22.49], [4.962, 9.591, 18.586], [6.536, 2.838, 17.015], [8.049, 0.963, 22.114], [10.186, 8.0, 16.832], [4.094, 6.21, 22.486], [8.053, 7.961, 22.117], [1.337, 7.962, 20.727], [2.799, 4.46, 22.117], [6.901, 2.714, 22.544], [6.584, 7.961, 20.728], [5.464, 2.713, 21.016], [6.903, 9.711, 22.543], [9.118, 1.011, 18.381], [10.451, 1.044, 16.933], [5.465, 9.711, 21.018], [10.403, 2.675, 18.986], [7.836, 9.851, 18.642], [0.214, 2.712, 21.014], [9.959, 6.299, 18.89], [8.051, 4.463, 22.116], [1.328, 0.961, 20.726], [1.007, 6.372, 17.293], [0.216, 6.213, 21.017], [7.778, 0.875, 16.621], [6.261, 6.152, 16.449], [4.059, 7.968, 20.536], [4.091, 2.712, 22.485], [6.898, 6.583, 12.944], [3.819, 10.46, 15.52], [2.682, 4.354, 12.707], [2.392, 8.975, 14.968], [6.537, 6.036, 14.575], [3.076, 7.306, 15.094], [8.415, 5.773, 12.33], [5.239, 1.167, 16.92], [5.514, 6.323, 11.835], [9.329, 0.924, 15.221], [1.028, 2.718, 17.426], [4.03, 3.805, 13.695], [0.264, 4.059, 9.427], [2.109, 3.205, 11.466]]}, "structure_after_r2SCAN": {"cell_angstrom": [10.5, 10.5, 28.0], "elements": "O Si O Si O O O Si Si Si Si O O O O O O O Si O O O O O O O O Si Si O O O Si Si Si Si O O O O O Si O Si Si O O Si O O O Si Si Si O O Si O O O O O O O O O O Si Si O O Si O O O O Hf O Hf O Hf O O O O O O O Hf O O O O Hf O Hf Hf Hf Hf Hf O O O O O O O O Hf Hf O O O O O O O O Hf Hf O O Hf O Hf O O Hf O Hf O Hf O O Hf O Hf O Hf Hf O Hf O O Al Li O O O Al O O O Li Li Li Li Li", "tags": "11100011011101111000110011011101001011001111000111100000000100000100000112211211111112122112122122112222121111211122211212222222211211212212112211111111111111", "positions_angstrom": [[9.817, 3.583, 11.392], [3.54, 0.836, 12.532], [6.097, 2.866, 9.376], [8.991, 2.382, 6.557], [5.299, 9.043, 7.456], [9.316, 6.219, 5.471], [9.478, 9.656, 18.581], [9.203, 2.062, 11.636], [4.609, 7.704, 8.039], [2.133, 5.841, 12.459], [5.707, 9.59, 13.532], [1.647, 9.996, 10.006], [9.418, 9.768, 7.818], [-0.232, 10.296, 14.516], [7.066, 5.294, 9.825], [2.753, 6.453, 11.014], [4.512, 5.004, 9.83], [3.86, 3.095, 8.344], [1.38, 1.75, 6.916], [6.755, 5.609, 5.463], [4.355, 2.04, 13.195], [4.606, 7.668, 9.635], [10.026, 8.776, 5.47], [5.055, 3.831, 6.204], [6.653, 0.405, 13.568], [8.126, 1.669, 10.464], [8.08, 2.36, 7.911], [4.318, 6.53, 10.748], [9.604, 5.266, 11.694], [0.799, 9.144, 12.358], [10.437, 7.407, 7.668], [6.587, 8.349, 13.068], [5.292, 5.45, 6.137], [2.692, 6.386, 6.488], [2.581, 0.727, 9.596], [8.342, 5.941, 9.097], [6.136, 3.692, 11.796], [9.628, 5.609, 10.022], [0.071, 2.704, 6.829], [8.96, 0.892, 5.852], [1.988, 4.075, 9.872], [1.104, 9.865, 13.768], [0.488, 5.853, 12.25], [0.38, 9.875, 10.993], [9.948, 10.167, 6.32], [8.339, 5.241, 7.656], [8.464, 3.611, 5.638], [7.239, 1.75, 9.134], [10.335, 0.886, 11.372], [2.212, 0.565, 13.471], [4.453, 9.997, 12.461], [4.161, 2.634, 6.822], [5.199, 0.071, 7.971], [8.218, 5.172, 6.037], [0.951, 0.298, 6.318], [2.693, 2.35, 6.15], [10.4, 7.28, 6.038], [2.547, 5.174, 7.581], [3.906, 0.121, 8.949], [9.965, 8.838, 10.167], [8.208, 7.57, 8.937], [5.4, 6.366, 7.504], [3.919, 6.022, 5.454], [6.625, 0.3, 8.678], [1.715, 1.569, 8.479], [2.987, 1.413, 11.043], [4.995, 1.237, 6.845], [9.597, 8.398, 8.668], [3.162, 4.442, 8.909], [3.12, 7.67, 7.382], [1.366, 6.71, 5.636], [6.009, 4.194, 10.308], [7.021, 2.646, 18.326], [0.625, 9.651, 22.324], [0.626, 6.153, 22.328], [4.137, 4.335, 16.449], [3.023, 4.387, 18.17], [0.623, 2.65, 22.324], [5.52, 9.801, 16.955], [6.213, 3.114, 15.019], [2.877, 1.158, 18.168], [1.66, 5.864, 18.184], [4.305, 2.735, 18.677], [2.819, 6.92, 13.428], [5.005, 9.457, 15.013], [3.03, 4.403, 20.315], [4.244, 6.129, 18.659], [8.279, 4.409, 20.314], [1.775, 7.902, 21.9], [3.614, 7.286, 16.311], [6.349, 7.787, 17.071], [8.283, 7.901, 20.315], [1.078, 6.25, 15.348], [1.772, 0.901, 21.897], [5.55, 0.904, 20.511], [6.42, 2.352, 13.304], [-0.811, 9.651, 20.795], [4.44, 6.153, 20.799], [2.889, 7.667, 18.203], [8.076, 8.088, 18.191], [8.276, 0.908, 20.312], [0.305, 4.403, 20.51], [8.316, 9.655, 22.263], [8.314, 2.656, 22.264], [-0.785, 4.487, 16.802], [8.318, 6.153, 22.27], [1.135, 8.198, 17.525], [8.504, 2.124, 13.062], [0.031, 9.725, 16.565], [8.338, 4.279, 18.203], [5.554, 4.404, 20.509], [1.664, 0.265, 16.956], [1.821, 2.823, 17.902], [6.664, 4.836, 17.227], [3.026, 0.902, 20.314], [5.877, 6.152, 22.328], [3.067, 9.654, 22.272], [3.989, 9.539, 18.428], [5.636, 2.73, 16.887], [7.021, 0.903, 21.896], [9.25, 7.966, 16.551], [3.067, 6.15, 22.268], [7.026, 7.902, 21.899], [0.31, 7.902, 20.508], [1.772, 4.4, 21.898], [5.873, 2.655, 22.326], [5.557, 7.901, 20.51], [4.436, 2.654, 20.798], [5.876, 9.652, 22.325], [8.158, 0.947, 18.161], [9.405, 0.912, 16.615], [4.438, 9.652, 20.799], [9.472, 2.599, 18.731], [6.92, 9.763, 18.489], [-0.813, 2.653, 20.795], [9.085, 6.248, 18.654], [7.024, 4.403, 21.898], [0.301, 0.902, 20.508], [0.064, 6.315, 16.951], [-0.811, 6.154, 20.799], [6.712, 0.872, 16.598], [5.431, 6.096, 16.297], [3.032, 7.908, 20.317], [3.063, 2.652, 22.267], [6.718, 6.606, 12.985], [3.087, 10.554, 15.421], [2.614, 4.365, 12.788], [1.816, 8.991, 14.93], [6.106, 6.041, 14.525], [2.38, 7.32, 15.014], [8.281, 5.816, 12.401], [4.225, 1.098, 16.68], [5.447, 6.306, 11.789], [8.709, 0.854, 14.67], [0.063, 2.656, 17.147], [3.726, 3.761, 14.102], [0.242, 4.066, 9.593], [2.266, 3.221, 11.47]]}, "run_times": ["melt and quench of 2 cells with the learned potential PET-MAD, 64 runs (158 atoms): 1,994 to 8,509 s each on 4 vCPUs (AMD EPYC, Intel Xeon).", "r²SCAN relaxation, 126 runs (158 atoms): 89 to 1,089 s each on 16 vCPUs (AMD EPYC, Intel Xeon).", "HSE06 single point, 4 runs (158 atoms): 384 to 628 s each on 16 vCPUs (AMD EPYC, Intel Xeon)."]}